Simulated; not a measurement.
{"formula": "K2NaAsI6", "space_group": "R3", "property": "relaxed structure and formation energy", "method": {"name": "r²SCAN+rVV10", "program": "our DFT code"}, "notes": ["A learned potential took the relaxation's first steps, and DFT finished it. No distortion of lower symmetry was looked for, except any that an order of spins or orbitals brings, so the crystal may be unstable against one.", "The values with spin–orbit coupling rest on a further run, with no atom moved. All the others leave it out. In our tests on six compounds, our DFT code and VASP differed by 0.01 eV per atom on average in the coupling's effect on the formation energy.", "The hull is built from a list of measured and predicted phases of these elements, in the same method. Most of those were relaxed by a learned potential and then loosely by DFT, which in a few left the potential's cell as it was.", "A label such as K1 counts that element's sites, in the structure's order.", "The formation energy is relative to bcc K, bcc Na, grey As and solid I₂.", "Our list of phases has no other structure of this formula, so none was compared.", "The gap of a halide in r²SCAN+rVV10 is typically 25 to 35% too narrow, by our tests.", "With spin–orbit coupling a gap in r²SCAN+rVV10 is usually too narrow, so it needn't be nearer the real one than the gap without."], "structure": {"cell": {"a": 8.37, "c": 19.314}, "sites": [["K", "3a", 0, 0, 0], ["K", "3a", 0, 0, 0.4888], ["Na", "3a", 0, 0, 0.2294], ["As", "3a", 0, 0, 0.7257], ["I", "9b", 0.0214, 0.4235, 0.4758], ["I", "9b", 0.0891, 0.7279, 0.3067]], "relaxed_in": "r²SCAN+rVV10", "before_relaxation": {"source": "a calculated one from the Alexandria database", "space_group": "R3", "cell": {"a": 8.447, "c": 20.469}, "sites": [["K", "3a", 0, 0, 0], ["K", "3a", 0, 0, 0.4894], ["Na", "3a", 0, 0, 0.2187], ["As", "3a", 0, 0, 0.7127], ["I", "9b", 0.0208, 0.4248, 0.4593], ["I", "9b", 0.0897, 0.727, 0.2962]]}}, "values": {"formation_energy_eV_per_atom": -1.004, "energy_above_hull_meV_per_atom": 47, "cohesive_energy_eV_per_atom": 2.48, "band_gap_eV": 2.4, "gap_is_direct": false, "least_direct_gap_eV": 2.5, "density_g_per_cm3": 3.99, "volume_Å3_per_atom": 39.06, "magnetic_order": "none", "formation_energy_with_spin_orbit_eV_per_atom": -0.992, "band_gap_with_spin_orbit_eV": 2.24, "least_direct_gap_with_spin_orbit_eV": 2.32, "dimensions_of_bonding": 3, "is_polar": true, "nearest_neighbours_Å": {"As–I": 2.87, "Na–I": 3.11, "K–I": 3.46}, "neighbours": {"K1": "6 I (3 at 3.46 and 3 at 3.84 Å) [3 more I at 4.39 Å]", "K2": "6 I (3 at 3.47 and 3 at 3.74 Å) [3 more I at 4.45 Å]", "Na": "6 I (3 at 3.11 and 3 at 3.16 Å) [NaI₆ octahedron, angles 83 to 99°]", "As": "6 I at 2.87 Å [AsI₆ octahedron]", "I1": "1 As at 2.87 Å, 1 Na at 3.16 Å and 2 K at 3.47 and 3.84 Å", "I2": "1 As at 2.87 Å, 1 Na at 3.11 Å and 2 K at 3.46 and 3.74 Å"}, "lowest_mixture_of_other_formulas": [{"formula": "AsI3", "space_group": "R-3", "share_of_atoms": 0.4, "formation_energy_eV_per_atom": -0.198, "structure_is_from": "the Materials Project"}, {"formula": "KI", "space_group": "Fm-3m", "share_of_atoms": 0.4, "formation_energy_eV_per_atom": -1.693, "structure_is_from": "the Materials Project"}, {"formula": "NaI", "space_group": "Fm-3m", "share_of_atoms": 0.2, "formation_energy_eV_per_atom": -1.472, "structure_is_from": "the Materials Project"}], "energy_above_that_mixture_meV_per_atom": 47}, "notes_on_the_results": {"notes": ["Through its 6 I, Na shares corners with 6 As. Through its 6 I, As shares corners with 6 Na. That count leaves out K.", "No moments survive from a start with parallel spins.", "The band gap is indirect, from a point near k = (0, 0, 0.6) to the zone-boundary point k = (0.5, 0, 0.5). The least direct gap lies at the zone-boundary point k = (0.5, 0, 0.5). Here k is in the reciprocal axes of the conventional cell."], "on_the_method": {"known_error": "On compounds with a large volume per atom in our tests, it missed measured formation enthalpies by 0.06 eV per atom and volumes by 1.7% on average. Its competing phases and elements may have used any of our builds. Put on one zero, their energies agreed within 0.13 meV per atom in nine of ten, but about one magnetic run in fifty ended in another state."}}, "run_times": {"relaxation_and_ground_state": ["The learned potential PET-MAD, first guess at the structure, which DFT may not use (10 atoms): 15 s on 4 vCPUs (AMD EPYC).", "Our DFT code, r²SCAN+rVV10 single point, 2 runs (10 atoms): 12 s (16 k-points) and 34 s (3×3×3 k-mesh, spin-polarised) on 4 vCPUs (Intel Xeon).", "Our DFT code, r²SCAN+rVV10 relaxation (10 atoms, 3×3×3 k-mesh, 8 steps): 45 s on 4 vCPUs (Intel Xeon).", "Our DFT code, r²SCAN+rVV10 relaxation (10 atoms, 98 k-points, 2 steps): 16 s on 16 vCPUs (Intel Xeon).", "Our DFT code, r²SCAN+rVV10 single point with band energies (10 atoms, 3×3×3 k-mesh, bands at 45 k-points): 5 s on 16 vCPUs (AMD EPYC).", "Our DFT code, r²SCAN+rVV10 single point with band energies (10 atoms, 3×3×3 k-mesh, bands at 30 k-points): 36 s on 4 vCPUs (Intel Xeon).", "Our DFT code, r²SCAN+rVV10+SOC single point with band energies, 2 runs (10 atoms, 16 k-points): 15 s (bands at 9 k-points) and 16 s (with a search for the band edges over many further k-points) on 16 vCPUs (Intel Xeon).", "Together these used 23 vCPU-minutes."]}}